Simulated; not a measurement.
{"formula": "AgInO2", "space_group": "R-3m", "property": "spin–orbit splittings at the band edges", "method": {"name": "r²SCAN with spin–orbit coupling", "program": "dft", "known_error": "In our tests on 11 semiconductors with no atom heavier than tellurium, r²SCAN's split-off energies were typically 5% under the measured ones (in Carrier and Wei, arXiv:cond-mat/0403409), while its gaps are usually too narrow, and its spin splittings have had only one test against measurement (Sakano et al., arXiv:1205.3005)."}, "notes": ["The bands, and so the gap, were made self-consistent with spin–orbit coupling, with no atom moved.", "The crystal has an inversion, which with time reversal keeps every level twofold, so no band's spins are split.", "Coordinates of k are in the reciprocal axes of the conventional cell.", "The remaining notes are on the crystal's structure and ground state.", "r²SCAN puts Cu's and Ag's filled d levels too high, so such a compound's gap is typically 0.8 to 1.5 eV too narrow, and can close."], "structure": {"cell": {"a": 3.284, "c": 18.951}, "sites": [["Ag", "3a", 0, 0, 0], ["In", "3b", 0, 0, 0.5], ["O", "6c", 0, 0, 0.11]], "relaxed_in": "r²SCAN", "starting_structure": "a measured one from the Crystallography Open Database"}, "values": {"r²SCAN_gap_without_the_coupling_eV": 0.73, "r²SCAN_gap_with_the_coupling_eV": 0.72, "valence_top_at": "near k = (0.15, 0.43, 1)", "conduction_bottom_at": "Γ", "valence_spin_splitting_meV": 0, "valence_spin_splitting_coefficient_α_eV_Å": 0, "conduction_spin_splitting_meV": 0, "conduction_spin_splitting_coefficient_α_eV_Å": 0}, "measured": ["Measured: band gap 2.05 eV (3-layer polytype, powder, diffuse reflectance).", "Measured: optical gap 1.9 eV (optical onset)."], "ground_state": {"method": "r²SCAN", "program": "dft", "energy_above_hull_meV_per_atom": 0, "magnetic_order": "none"}, "notes_on_the_results": {"notes": ["Without the coupling, neither edge is a threefold level that lies clear of the other bands, so no split-off energy is given."]}, "run_times": {"this_property": ["r²SCAN+SOC single point with band energies (4 atoms, 256 k-points, with a search for the band edges): 20 s on 4 vCPUs (AMD EPYC)."]}}